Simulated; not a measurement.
{"formula": "NaBaSeF", "space_group": "P4/nmm", "property": "orbital make-up of the electronic states", "method": {"name": "r²SCAN+rVV10, with Löwdin's projections of the states", "program": "our DFT code", "known_error": "In our tests on 61 crystals, our DFT code and VASP agreed within 0.05 eV on a centre and 1 point on a share nine times in ten, but another choice of orbitals often changes a share by 10 to 60% of itself, and typically moves a centre by 0.1 eV, or by 0.3 for an early metal's d and 0.7 for a metal's p."}, "notes": ["Our DFT code projects the states on free atoms' orbitals, made orthogonal by Löwdin's method, and our own script averages over energy, so counts and shares are approximate.", "A shell's centre is the mean energy of the middle 80% of its filled states, over all its element's atoms, and its marks are the means around their 10% and 90% points. Its count includes its share of the bonds, so a formally empty shell has one too.", "What a shell has below the lowest energy that is counted, as in the 2s bands of N, O and F, is left out, so its count can be short.", "Energies are from the valence-band top, and states are counted down to −12 eV, or −17 for Ba 5p. A shell may have gaps between its marks, so its centre is a mean and needn't be a level. Weight in a distant band can pull a mark far out, and the centre too.", "The shares of the highest filled and the lowest empty state are means over any states that are degenerate with them. Those within 0.3 eV can differ, since a flatter band nearby can outweigh that state.", "The empty d shell of Ba is projected on for the shares, and not for the counts.", "The d shell of Ba is wide enough to take in part of the neighbours' states, so its weight in the filled states can be too high.", "These states are calculated without spin–orbit coupling, which would split Ba 5p and Se 4p.", "The remaining notes are on the crystal's structure and ground state.", "The gap in r²SCAN+rVV10 is typically 20 to 30% too narrow, by our tests."], "caution": "Some of these results are doubtful; see the notes after them.", "values": {"filled_shells": {"Ba 5p": {"electrons_per_atom": 6.0, "centre_eV": -11.72, "lower_mark_eV": -12.0, "upper_mark_eV": -10.7}, "Se 4p": {"electrons_per_atom": 5.4, "centre_eV": -0.72, "lower_mark_eV": -1.5, "upper_mark_eV": -0.2}, "F 2p": {"electrons_per_atom": 5.8, "centre_eV": -4.2, "lower_mark_eV": -4.5, "upper_mark_eV": -3.9}}, "shares_within_0.3_eV_of_the_valence_band_top_percent": {"Se 4p": 91, "Ba 5d": 6, "F 2p": 1, "the rest": 2}, "shares_within_0.3_eV_of_the_conduction_band_bottom_percent": {"Ba 5d": 11, "Se 4p": 8, "F 2p": 1, "the rest": 80}, "shares_of_the_highest_filled_state_percent": {"Se 4p": 92, "Ba 5d": 5, "F 2p": 1, "the rest": 2}, "shares_of_the_lowest_empty_state_percent": {"Se 4p": 7, "Ba 5d": 4, "the rest": 89}}, "structure": {"origin_choice": 2, "cell": {"a": 4.418, "c": 9.77}, "sites": [["Na", "2a", 0.75, 0.25, 0], ["Ba", "2c", 0.25, 0.25, 0.3519], ["Se", "2c", 0.25, 0.25, 0.8133], ["F", "2b", 0.75, 0.25, 0.5]], "relaxed_in": "r²SCAN+rVV10", "starting_structure": "a calculated one, made by putting other elements into a structure from the Materials Project or the Crystallography Open Database and relaxing it with the learned potential PET-OMat"}, "ground_state": {"method": "r²SCAN+rVV10", "program": "our DFT code", "energy_above_hull_meV_per_atom": 35, "magnetic_order": "none"}, "notes_on_the_results": {"notes": ["The highest energy at which Ba 5p holds most of the states is −11.44 eV, and the next band begins 0.65 eV above that.", "The rest of the states lies in shells that aren't named, such as most elements' outer s, or in no orbital, as between the atoms. At the conduction-band bottom it is so large that the named shells are a poor description. Most metals' empty p shells aren't projected on, so their neighbours' counts and shares take in part of that weight."]}, "run_times": {"this_property": ["Our DFT code, r²SCAN+rVV10 single point with density of states, 2 runs (8 atoms, 108 k-points, 1,014-point k-mesh for the density of states): 14 s each on 16 vCPUs (Intel Xeon).", "Of these, the runs added for the analysis of the shells (methods run: r²SCAN+rVV10) used 3.7 vCPU-minutes.", "Of these, the runs added for the analysis of the band edges (methods run: r²SCAN+rVV10) used 3.7 vCPU-minutes.", "A calculation may also rest on runs that weren't added for it."]}}